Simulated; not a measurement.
{"formula": "C15H14BrNO3", "space_group": "P-1", "property": "spin–orbit splittings at the band edges", "method": {"name": "r²SCAN with spin–orbit coupling", "program": "dft", "known_error": "In our tests on 11 semiconductors with no atom heavier than tellurium, r²SCAN's split-off energies were typically 5% under the measured ones (in Carrier and Wei, arXiv:cond-mat/0403409), while its gaps are usually too narrow, and its spin splittings have had only one test against measurement (Sakano et al., arXiv:1205.3005)."}, "notes": ["The bands, and so the gap, were made self-consistent with spin–orbit coupling, with no atom moved.", "The crystal has an inversion, which with time reversal keeps every level twofold, so no band's spins are split.", "Coordinates of k are in the reciprocal axes of the conventional cell.", "The remaining notes are on the crystal's structure and ground state.", "In a crystal of molecules, the gap in r²SCAN+rVV10 was typically 35 to 45% narrower than by G₀W₀ in our tests."], "values": {"r²SCAN_gap_without_the_coupling_eV": 2.88, "r²SCAN_gap_with_the_coupling_eV": 2.88, "valence_top_at": "near k = (−0.46, 0.13, 0.04)", "conduction_bottom_at": "zone-boundary point k = (0.5, 0, 0.5)", "valence_spin_splitting_meV": 0, "valence_spin_splitting_coefficient_α_eV_Å": 0, "conduction_spin_splitting_meV": 0, "conduction_spin_splitting_coefficient_α_eV_Å": 0}, "structure": {"cell": {"a": 7.815, "b": 8.9, "c": 9.26, "alpha": 89.13, "beta": 83.31, "gamma": 85.05}, "sites": [["C", "2i", 0.0077, 0.2323, 0.1716], ["C", "2i", 0.0683, 0.0738, 0.1671], ["C", "2i", 0.1504, 0.0181, 0.2997], ["C", "2i", 0.163, 0.1098, 0.4149], ["C", "2i", 0.2179, 0.8666, 0.3064], ["C", "2i", 0.2419, 0.0569, 0.5375], ["C", "2i", 0.2518, 0.1579, 0.6518], ["C", "2i", 0.2601, 0.5547, 0.4847], ["C", "2i", 0.2874, 0.3515, 0.8737], ["C", "2i", 0.298, 0.8085, 0.4233], ["C", "2i", 0.3116, 0.9034, 0.5433], ["C", "2i", 0.3311, 0.1084, 0.7707], ["C", "2i", 0.3928, 0.857, 0.67], ["C", "2i", 0.4003, 0.9574, 0.7807], ["C", "2i", 0.4602, 0.3341, 0.1995], ["H", "2i", 0.0419, 0.991, 0.8463], ["H", "2i", 0.1115, 0.227, 0.4129], ["H", "2i", 0.1608, 0.0554, 0.0692], ["H", "2i", 0.1531, 0.5415, 0.4203], ["H", "2i", 0.1484, 0.3638, 0.8689], ["H", "2i", 0.1966, 0.2726, 0.6425], ["H", "2i", 0.2101, 0.5886, 0.5953], ["H", "2i", 0.3159, 0.4064, 0.9711], ["H", "2i", 0.3418, 0.4494, 0.4869], ["H", "2i", 0.3543, 0.4021, 0.7774], ["H", "2i", 0.3528, 0.2668, 0.1856], ["H", "2i", 0.4121, 0.4514, 0.2178], ["H", "2i", 0.4458, 0.6759, 0.8977], ["H", "2i", 0.4615, 0.9241, 0.8765], ["O", "2i", 0.3489, 0.196, 0.8858], ["O", "2i", 0.3695, 0.6635, 0.4166], ["O", "2i", 0.461, 0.7129, 0.6746], ["N", "2i", 0.0391, 0.6411, 0.8264], ["Br", "2i", 0.199, 0.7366, 0.1493]], "relaxed_in": "r²SCAN+rVV10", "starting_structure": "a measured one from the Crystallography Open Database"}, "ground_state": {"method": "r²SCAN+rVV10", "program": "dft", "energy_above_hull_meV_per_atom": 293, "magnetic_order": "none"}, "notes_on_the_results": {"notes": ["Without the coupling, neither edge is a threefold level that lies clear of the other bands, so no split-off energy is given."]}, "run_times": {"this_property": ["r²SCAN single point, 2 runs (68 atoms): 10 s (16 k-points) and 19 s (72 k-points) on 16 vCPUs (AMD EPYC).", "r²SCAN single point with band energies, 3 runs (68 atoms, 16 k-points): from 13 s (bands at 15 k-points) to 29 s (bands at 77 k-points) on 16 vCPUs, summing to 62 s.", "r²SCAN+SOC single point with band energies (68 atoms, 16 k-points, with a search for the band edges over many further k-points): 28 s on 16 vCPUs (AMD EPYC).", "Together these used 32 vCPU-minutes."]}}